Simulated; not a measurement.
{"formula": "CaLa5Zn6", "space_group": "Cmmm", "property": "magnetic ordering temperature, exchange couplings and magnons", "method": {"name": "r²SCAN linear response, with a classical Monte Carlo", "program": "The DFT code and UppASD 6.0.2"}, "notes": ["The spins are turned slightly, with all the electrons free to relax, and the energy is mapped on E = −Σ J e·e over pairs of unit vectors, so a positive J favours parallel spins.", "The model leaves out anisotropy, which can hold a collinear order against a small gain.", "The Curie–Weiss temperature is much rougher than an ordering temperature, and can have the wrong sign where couplings compete.", "A coupling's neighbours are the number of such pairs that an atom of its first site has, on average.", "An element's sites are numbered as they come in the structure."], "caution": "Some of these results are doubtful; see the notes after them.", "structure": {"cell": {"a": 5.299, "b": 15.862, "c": 7.473}, "sites": [["Ca", "2a", 0, 0, 0], ["La", "2d", 0, 0, 0.5], ["La", "4i", 0, 0.3368, 0], ["La", "4j", 0, 0.3284, 0.5], ["Zn", "4l", 0, 0.5, 0.2516], ["Zn", "8n", 0, 0.1649, 0.2443]], "relaxed_in": "r²SCAN", "starting_structure": "a calculated one from the Alexandria database"}, "values": {"curie_temperature_K": null, "mean_field_temperature_K": null, "curie_weiss_temperature_K": 34, "model_keeps_the_order": false, "magnon_bandwidth_meV": null, "mean_spins_with_what_they_induce_μB": {"La1": 0.1, "La3": 0.31}, "chief_couplings": [{"pair": "La3–La3", "distance_Å": 3.63, "neighbours": 2, "J_meV": 2.75}, {"pair": "La3–La3", "distance_Å": 5.44, "neighbours": 1, "J_meV": 0.87}, {"pair": "La3–La3", "distance_Å": 7.47, "neighbours": 2, "J_meV": 0.88}, {"pair": "La3–La3", "distance_Å": 8.31, "neighbours": 4, "J_meV": 0.33}, {"pair": "La3–La3", "distance_Å": 10.42, "neighbours": 1, "J_meV": -0.51}, {"pair": "La1–La3", "distance_Å": 3.8, "neighbours": 4, "J_meV": 2.15}, {"pair": "La1–La1", "distance_Å": 5.3, "neighbours": 2, "J_meV": 0.78}]}, "ground_state": {"method": "r²SCAN", "program": "dft", "energy_above_hull_meV_per_atom": 10, "magnetic_order": "ferromagnetic", "kind_of_order_is_decided_in_this_method": false}, "notes_on_the_results": {"notes": ["No d or f shell in it has a moment of over 0.25 μB, so the model takes the atoms with the largest moments for its spins. Such moments needn't act as rigid spins, so its temperatures may be far off.", "In this calculation it is a metal.", "All of one atom's couplings add up to: La1 +11.5, La3 +10.5 meV. The model fades them out between 12 and 24 Å, and each sum is of the faded ones, though the chief couplings are given whole. Couplings that aren't listed change these sums markedly.", "Cooled in UppASD, the model ends in another collinear order, 0.62 meV per spin below this order. That gain is 10.3% of the cooled state's energy. In that state the La3–La3 pairs at 7.47 Å that are parallel in this order have a mean cosine of −1.00, and the La3–La3 pairs at 8.31 Å that are parallel in this order have a mean cosine of −1.00.", "In a classical Monte Carlo (UppASD) the cooled state orders at 33 K, against 47 K in mean field. Since that state isn't the collinear order that was calculated, neither of its temperatures is given as a value. Couplings from small turns may not hold so far from the calculated order, so they suggest only that turning some spins would lower it. In one direction its order has next to no stiffness, since its layers or chains are hardly coupled or since couplings cancel, and a lone layer or chain of such spins never quite orders. So the Monte Carlo's figure is only an estimate: the temperature at which the order spreads across the finite sample that was simulated, or across one of its layers. Whether and where the real crystal orders would depend on its anisotropy and on quantum fluctuations, which are left out.", "The response is on a k-mesh of 420 points, with a smearing of 0.1 eV.", "A metal's distant couplings converge slowly. In our test on 142 metals of up to 16 atoms, by the force theorem, a k-mesh 1.5 times as fine, with the couplings faded out by 36 Å, changed the mean-field temperature by a median 1%. It changed those stiffnesses and magnon speeds that we would give as values by a median 3%, and one in ten by over 14%, and it reversed the order's stability against small turns in 9 of the metals.", "The remaining notes are on the crystal's structure and ground state.", "The magnetic order is undecided, since the lowest states are too close to rank with confidence. DFT often gives a metal weak moments that the real one lacks, so this one's may not be real."]}, "run_times": {"this_property": ["r²SCAN single point (12 atoms, 48 k-points, spin-polarised, light settings): 23 s on 4 vCPUs (AMD EPYC).", "r²SCAN single point with exchange couplings (12 atoms, 420 k-points, spin-polarised): 35 min on 16 vCPUs (Intel Xeon).", "UppASD, classical Heisenberg Monte Carlo temperature scan with the model's ground state (3 spins and 857 couplings per cell, supercells of some thousands of spins): 5.9 min on 2 vCPUs (AMD EPYC).", "Together these used 9.5 vCPU-hours."]}}